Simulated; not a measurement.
{"formula": "Ti2NbSe4", "space_group": "C2/m", "property": "magnetic ground state among collinear orders", "method": {"name": "r²SCAN", "program": "dft", "known_error": "On metals with no moment on V to Ni or in an f shell in our tests, it told rightly whether a magnet has a net moment or is an antiferromagnet in 4 of 7, gave moments to 7 of 18 that have no magnetic order, and made weak magnets' moments several times too large. Its competing phases and elements may have used any of our builds. Put on one zero, their energies agreed within 0.13 meV per atom in nine of ten, but about one magnetic run in fifty ended in another state."}, "notes": ["The moments are spins alone, and a site's is that within a sphere whose radius is about 0.4 of its atom's shortest bond.", "Without a U, r²SCAN can turn an insulating sulfide or selenide with moments into a metal, as r²SCAN did GaV₄S₈ in our tests, though most such metals had no gap in HSE06 either.", "r²SCAN can give a metal moments that are too large, or that the real one lacks, and can choose the wrong order."], "caution": "Some of these results are doubtful; see the notes after them.", "values": {"magnetic_order": "antiferromagnetic", "kind_of_order_is_decided_in_this_method": true, "net_moment_μB_per_formula_unit": 0.0, "site_moments_μB": {"Ti": [0.39, -0.39], "Nb": [1.13, -1.13]}, "list_of_orders": [{"order": "the ground state's order (spins opposed in all of the Nb–Ti pairs at 3.11 Å, half of the Ti–Ti pairs at 3.22 Å, half at 4.23 Å, half of the Nb–Ti pairs at 4.95 Å, half of the Ti–Ti pairs at 6.03 Å and none at 6.04 Å)", "energy_meV_per_magnetic_atom": -36}, {"order": "Nb opposed to Ti (spins opposed in all of the Nb–Ti pairs at 3.11 Å, none of the Ti–Ti pairs at 3.22 Å, none at 4.23 Å, all of the Nb–Ti pairs at 4.95 Å, none of the Ti–Ti pairs at 6.03 Å and none at 6.04 Å) (0.6 μB on Ti)", "energy_meV_per_magnetic_atom": -35}, {"order": "spins opposed in all of the Nb–Ti pairs at 3.11 Å, none of the Ti–Ti pairs at 3.22 Å, all at 4.23 Å, none of the Nb–Ti pairs at 4.95 Å, none of the Ti–Ti pairs at 6.03 Å and all at 6.04 Å (0.6 μB on Ti)", "energy_meV_per_magnetic_atom": -35}, {"order": "parallel spins (0.7 μB on Ti and 0.8 μB on Nb)", "energy_meV_per_magnetic_atom": 0}]}, "structure": {"cell": {"a": 13.893, "b": 3.538, "c": 6.469, "beta": 116.66}, "sites": [["Ti", "4i", 0.2529, 0, 0.2925], ["Nb", "2a", 0, 0, 0], ["Se", "4i", 0.1161, 0, 0.4525], ["Se", "4i", 0.3621, 0, 0.0303]], "relaxed_in": "r²SCAN", "starting_structure": "a calculated one from the Alexandria database"}, "ground_state": {"method": "r²SCAN", "program": "dft", "energy_above_hull_meV_per_atom": 69}, "notes_on_the_results": {"notes": ["By their coarse meshes of k-points, the list's energies can be several meV off.", "Spins are opposed in all of the Nb–Nb pairs at 3.54 Å. The spins form alternating (1 1 −1) layers, 3.1 Å apart.", "This is the lowest state found from 14 collinear starts. The list's distances and energies, per Nb, are from rougher runs with fewer k-points, on the structure relaxed from parallel spins. With the two compared states relaxed and with the full k-points, this state lies 68 meV per Nb below parallel spins. The list leaves out further states, from −18.7 up.", "In its magnetic order, a distortion strains the crystal by up to 0.2% and shifts atoms by up to 0.03 Å, which is averaged out in the structure that is given."]}}